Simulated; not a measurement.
{"formula": "Sr2Au4Ge3Bi", "space_group": "P-4m2", "property": "plasma frequency and Fermi velocity", "method": {"name": "r²SCAN", "program": "The DFT code and BoltzTraP2 26.3.1", "known_error": "In our tests on 28 metals, its plasma frequencies missed the measured ones by 13% in the median and were mostly too high, most of all in the magnets Fe and FeSn, at 1.7 and 2.6 times the measured."}, "notes": ["BoltzTraP2 interpolated the bands from 594 irreducible k-points. The sums over the Fermi surface are at 300 K, without spin–orbit coupling. The plasma frequency is Drude's, unscreened. All electrons are taken to have one mean free path λ, which isn't calculated. Correlations that make electrons heavier are left out."], "values": {"plasma_frequency_eV": 4.2, "rms_fermi_velocity_1e5_m_per_s": 6.62, "resistivity_times_mean_free_path_1e-16_ohm_m2": 19.7, "lowest_plasma_frequency_eV": 3.91, "highest_plasma_frequency_eV": 4.34, "resistivity_times_mean_free_path_along_best_axis_1e-16_ohm_m2": 17.8, "resistivity_times_mean_free_path_along_worst_axis_1e-16_ohm_m2": 24.8}, "structure": {"cell": {"a": 4.556, "c": 11.162}, "sites": [["Sr", "2g", 0, 0.5, 0.2321], ["Au", "1a", 0, 0, 0], ["Au", "1b", 0.5, 0.5, 0], ["Au", "2g", 0, 0.5, 0.6572], ["Ge", "1c", 0.5, 0.5, 0.5], ["Ge", "2g", 0, 0.5, 0.8802], ["Bi", "1d", 0, 0, 0.5]], "relaxed_in": "r²SCAN", "starting_structure": "a calculated one from the Alexandria database"}, "ground_state": {"method": "r²SCAN", "program": "dft", "energy_above_hull_meV_per_atom": 45, "magnetic_order": "none"}, "notes_on_the_results": {"notes": ["The plasma frequency is 4.34 eV in the ab plane and 3.91 along c, with a root mean square of 4.20. On their own k-mesh, these sums have 0.36 states per eV and atom at the Fermi level.", "The resistivity times λ is 17.8 × 10⁻¹⁶ Ω m² in the ab plane and 24.8 along c, with a harmonic mean of 19.7."]}, "run_times": {"this_property": ["r²SCAN single point with band energies (10 atoms, 196 k-points, bands at 40 k-points): 28 s on 4 vCPUs (AMD EPYC).", "r²SCAN single point with band energies, 6 runs (10 atoms, 196 k-points): from 15 s (bands at 98 k-points) to 42 s (bands at 320 k-points) on 16 vCPUs (AMD EPYC), summing to 3.2 min.", "BoltzTraP2, band interpolation and Boltzmann transport, 4 runs (10 atoms): from 5 s (4 bands, 40 irreducible k-points) to 7 s (5 bands, 594 irreducible k-points) on 4 vCPUs (AMD EPYC), summing to 23 s.", "Together these used 54 vCPU-minutes."]}}